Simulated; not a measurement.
{"material": "amorphous Ti₅₁Bi₄₀Nb₉ oxide", "nominal_atomic_percent": {"Bi": 14.06, "Nb": 3.16, "O": 64.85, "Ti": 17.93}, "how_its_cells_were_made": "The learned potential PET-MAD-S 1.6 cooled 6 melts of about 100 atoms (starting temperature 3400 to 3800 K) at 76 to 84 K/ps, with its pressure corrected to DFT's, to 45% of their starting temperature, and then to 300 K in a few ps. VASP, in r²SCAN+rVV10 without spin, then relaxed each glass's atoms and volume at 0 K. Springs kept the hot anions from pairing. So fast a quench leaves more disorder than a real glass has, and the composition may really crystallise or unmix.", "cell": "Number 1 of 5. One cell's values scatter about the glass's.", "atoms_in_the_cell": {"Bi": 15, "Nb": 3, "O": 66, "Ti": 18}, "structure": {"method": "A learned potential's quench, last relaxed in r²SCAN+rVV10 by our DFT code.", "cubic_cell_side_angstrom": 11.248, "positions_angstrom": {"Bi": [[10.04, 0.82, 8.53], [9.65, 7.82, 3.3], [10.13, 5.77, 0.19], [2.07, 9.22, 2.98], [5.1, 7.0, 8.97], [5.29, 0.73, 1.72], [6.56, 1.92, 5.36], [6.59, 5.73, 5.34], [4.82, 10.27, 7.36], [1.54, 5.39, 8.96], [1.23, 3.8, 3.23], [6.03, 9.11, 4.31], [8.56, 2.36, 0.02], [6.63, 5.55, 0.91], [10.2, 10.39, 0.48]], "Nb": [[8.54, 4.63, 8.62], [11.24, 10.69, 5.42], [1.89, 7.8, 11.19]], "O": [[9.45, 10.33, 6.43], [7.83, 2.81, 8.68], [5.62, 3.87, 5.63], [0.99, 6.02, 11.14], [3.11, 6.69, 9.73], [6.64, 9.22, 6.58], [0.72, 3.41, 5.66], [1.69, 10.74, 4.6], [8.32, 8.05, 4.9], [4.18, 1.53, 9.68], [8.7, 11.06, 10.04], [5.39, 9.33, 2.19], [7.39, 5.61, 7.7], [0.88, 10.92, 1.95], [3.43, 8.05, 0.9], [4.76, 6.96, 4.72], [5.32, 2.04, 7.32], [9.86, 6.13, 9.31], [11.11, 8.82, 4.39], [10.18, 0.42, 4.2], [7.16, 10.96, 4.06], [2.04, 1.92, 3.54], [4.38, 5.66, 7.01], [9.77, 8.21, 10.87], [2.66, 10.82, 8.38], [8.72, 3.93, 1.51], [5.8, 7.23, 11.12], [2.4, 3.67, 10.44], [10.72, 6.13, 5.09], [8.28, 8.72, 8.63], [6.95, 9.72, 0.15], [5.12, 3.86, 9.1], [10.94, 10.15, 8.98], [4.87, 4.57, 0.52], [0.76, 8.18, 1.42], [10.41, 3.83, 3.66], [10.05, 7.75, 7.1], [4.37, 10.37, 5.05], [6.54, 0.21, 8.75], [7.91, 4.95, 10.45], [9.14, 9.7, 2.49], [4.93, 1.63, 4.06], [2.9, 1.44, 6.11], [10.62, 3.88, 10.51], [1.68, 6.43, 6.89], [3.86, 8.3, 7.22], [0.9, 9.24, 6.71], [0.77, 2.26, 8.69], [7.21, 5.13, 3.34], [0.76, 7.79, 9.17], [2.05, 9.55, 10.39], [10.09, 4.3, 7.48], [1.86, 0.96, 11.04], [2.73, 3.67, 7.57], [7.83, 2.11, 3.44], [0.35, 0.76, 6.66], [3.38, 0.01, 2.6], [8.85, 0.74, 1.44], [6.25, 2.14, 11.0], [8.53, 4.07, 5.32], [2.08, 7.59, 4.78], [10.62, 1.28, 10.62], [5.36, 9.16, 9.35], [4.35, 10.67, 0.13], [0.87, 2.69, 1.39], [3.76, 2.12, 1.14]], "Ti": [[1.31, 9.51, 8.52], [0.73, 2.62, 10.6], [1.54, 2.35, 6.93], [10.31, 4.43, 5.65], [0.54, 7.47, 5.93], [8.53, 8.83, 6.64], [4.53, 3.8, 7.37], [7.26, 9.97, 9.66], [3.37, 0.69, 4.51], [10.03, 7.98, 9.1], [5.24, 8.97, 0.47], [3.13, 0.07, 10.14], [6.07, 1.96, 9.08], [8.66, 0.19, 3.19], [8.52, 3.78, 3.33], [4.13, 3.19, 10.87], [3.45, 7.01, 6.0], [1.96, 1.1, 1.76]]}}, "density": {"method": "The volume that VASP's r²SCAN+rVV10 gave after the learned potential's quench.", "known_error": "It was 4% from the measured density (root mean square) in 45 oxide glasses and dense films.", "g_per_cm3": 6.22}, "thermal_conductivity": {"method": "Calculated by the harmonic theory of Allen and Feldman, in r²SCAN+rVV10 without spin, by our plane-wave PAW DFT code. That relaxed the cell's atoms again at its volume, to 0.003 eV/Å, and found its force constants by perturbation theory, at 500 eV and Γ. They were interpolated to 4×4×4 wavevectors, with the long-ranged forces of the Born charges. A mode's diffusivity sums its couplings to the others by the heat flux, and we gave that sum's delta function a Gaussian's standard deviation of 1 meV, which is four spacings of the lower half of the modes. The modes have Bose–Einstein statistics, and the structure is frozen at every temperature. Anharmonicity, the long free paths of sound waves, any electrons' heat and a film's interfaces are left out.", "known_error": "It usually reads low, and it failed its check on films. For about 55 bulk oxide glasses at room temperature, it gave a median 0.8 of the measured value, and 0.65 to 1.1 for eight in ten. About a quarter of those were measured as diffusivities, which we multiplied by our own heat capacities. For 19 oxide and nitride films the median was 0.8 too, but that range was 0.5 to 1.6, and it predicted the changes between one laboratory's films no better than assuming none. In–Zn and In–Ga–Zn oxides read 0.45 to 0.75, and no oxide of Hf or Zr could be checked. Other temperatures are nearly unchecked, and the cold values can be much lower still, as Si₃N₄'s was at 100 K.", "at_300_k_w_per_m_k": 0.731, "along_x_y_and_z_at_300_k_w_per_m_k": [0.763, 0.686, 0.745], "by_temperature_w_per_m_k": {"100 K": 0.343, "150 K": 0.491, "200 K": 0.599, "250 K": 0.676, "300 K": 0.731, "400 K": 0.8, "500 K": 0.839, "600 K": 0.862}}, "dielectric_response": {"method": "Perturbation theory in r²SCAN+rVV10 by our DFT code, on a shifted 2×2×2 mesh, with the ions' part from the harmonic modes at Γ. One soft mode can dominate that part in a cell.", "known_error": "These weren't themselves checked against measurements. In 356 oxide cells both constants were a median 2% above those of a method in VASP, whose static constant erred by about 25% against measured oxides. That one was 1.6 to 1.8 times too high for five of nine films with much La or Zr, and only 0.4 to 0.6 of the four highest measured constants, those of Nb₂O₅, SrTa₂O₆, LaLuO₃ and a bismuth borate.", "electronic_dielectric_constant": 5.41, "static_dielectric_constant": 37.9, "mean_born_charges_e": {"Bi": 4.53, "Nb": 6.12, "O": -2.74, "Ti": 5.26}}, "notes_on_the_results": {"remarks": ["One melt gave no relaxation. The relaxation stalled."]}, "run_times": ["r²SCAN+rVV10 relaxation, perturbation theory with a field and Allen–Feldman sums in our DFT code (102 atoms): 743 s on 16 vCPUs (AMD EPYC)."]}